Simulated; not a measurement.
{"formula": "K2RaF4", "space_group": "I4_1/amd", "property": "spin–orbit splittings at the band edges", "method": {"name": "r²SCAN with spin–orbit coupling", "program": "dft", "known_error": "In our tests on 11 semiconductors with no atom heavier than tellurium, r²SCAN's split-off energies were typically 5% under the measured ones (in Carrier and Wei, arXiv:cond-mat/0403409), while its gaps are usually too narrow, and its spin splittings have had only one test against measurement (Sakano et al., arXiv:1205.3005)."}, "notes": ["The bands, and so the gap, were made self-consistent with spin–orbit coupling, with no atom moved.", "The crystal has an inversion, which with time reversal keeps every level twofold, so no band's spins are split.", "The remaining notes are on the crystal's structure and ground state.", "Nearly all the compounds of Ra from which the hull is built are copies of like elements' compounds, so a missing competing phase is likelier than usual.", "The gap of a halide in r²SCAN is typically 25 to 35% too narrow, by our tests.", "With spin–orbit coupling a gap in r²SCAN is usually too narrow, so it needn't be nearer the real one than the gap without."], "values": {"r²SCAN_gap_without_the_coupling_eV": 6.29, "r²SCAN_gap_with_the_coupling_eV": 6.1, "valence_top_at": "Γ", "conduction_bottom_at": "Γ", "valence_spin_splitting_meV": 0, "valence_spin_splitting_coefficient_α_eV_Å": 0, "conduction_spin_splitting_meV": 0, "conduction_spin_splitting_coefficient_α_eV_Å": 0}, "structure": {"origin_choice": 2, "cell": {"a": 8.35, "c": 8.114}, "sites": [["K", "8c", 0, 0, 0], ["Ra", "4b", 0, 0.25, 0.375], ["F", "16h", 0, 0.0692, 0.6805]], "relaxed_in": "r²SCAN", "starting_structure": "a guess, made by putting other elements into another crystal's structure, with its cell estimated from like compounds, by learned potentials and a fit to DFT's volumes"}, "ground_state": {"method": "r²SCAN", "program": "dft", "energy_above_hull_meV_per_atom": 45, "magnetic_order": "none"}, "notes_on_the_results": {"notes": ["Without the coupling, neither edge is a threefold level that lies clear of the other bands, so no split-off energy is given."]}, "run_times": {"this_property": ["r²SCAN+SOC single point with band energies (14 atoms, 32 k-points, with a search for the band edges over many further k-points): 82 s on 16 vCPUs (AMD EPYC)."]}}